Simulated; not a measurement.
{"formula": "CuAlSe2", "space_group": "I-42d", "property": "point defect", "of": {"defect": "Se vacancy"}, "method": {"name": "r²SCAN supercell at one k-point, searched from several starting structures in PBEsol, corrected for its size, and set against HSE06's band edges", "program": "VASP 6.6.1, with our DFT code for the band edges and the permittivity, and pydefect 0.10.1 for the correction", "known_error": "Seven anion vacancies' levels were 0.6 eV from measured ones on average; formation energies were 0.5 eV off for Schottky and Frenkel pairs, nearly all in halides, and a like calculation of neutral oxygen vacancies was 0.8 eV off."}, "notes": ["Charges from +2 to −4 were calculated, in a supercell of 48 atoms whose images lie 10.4 Å apart. There, at one k-point, VASP relaxed 21 defect structures with PBEsol, and then, with r²SCAN, the best at each charge that the defect held. A relaxation stops, often at its first step in the second functional, once it is predicted to gain under 4 meV more in the first or 8 meV in the second, and that gain is counted. One that runs out of steps may have up to 50 meV left. The size correction (after Kumagai and Oba) uses a static permittivity of 8.8 to 9.0 by axis.", "The remaining notes are on the crystal's structure and ground state.", "r²SCAN puts Cu's and Ag's filled d levels too high, so such a compound's gap is typically 0.6 to 1.1 eV too narrow, and can close."], "caution": "Some of these results are doubtful; see the notes after them.", "structure": {"cell": {"a": 5.595, "c": 11.046}, "sites": [["Cu", "4a", 0, 0, 0], ["Al", "4b", 0, 0, 0.5], ["Se", "8d", 0.2526, 0.25, 0.125]], "relaxed_in": "r²SCAN", "starting_structure": "a measured one from the Crystallography Open Database"}, "values": {"host_band_gap_eV": 2.28, "stable_charges": [2, 0, -1, -2], "transition_levels": [{"charges": "+2/0", "above_valence_band_eV": 0.47, "below_conduction_band_eV": 1.81}, {"charges": "0/-1", "above_valence_band_eV": 1.59, "below_conduction_band_eV": 0.69}, {"charges": "-1/-2", "above_valence_band_eV": 2.12, "below_conduction_band_eV": 0.16}], "formation_energy_with_fermi_level_at_valence_band_top_eV": {"+2": 1.5, "+1": 2.81, "0": 2.43, "-1": 4.03, "-2": 6.15, "-3": 9.41}, "formation_energy_with_fermi_level_in_mid_gap_eV": 2.43, "growth_for_these_energies": {"favours_the_defect": "most", "chemical_potentials_from_elements_at_0_K_eV": {"Se": -0.99}, "in_equilibrium_with": ["elemental Cu", "solid CuAl₅Se₈ (structure by analogy)"]}, "opposite_growth": {"chemical_potentials_from_elements_at_0_K_eV": {"Se": 0.0}, "in_equilibrium_with": ["elemental Se"], "adds_to_formation_energy_eV": 0.99}, "unpaired_electrons": {"+2": 0, "0": 0, "-1": 1, "-2": 0}, "capture_of_a_carrier": {"charge_before": -1, "captures": "hole", "zero_phonon_line_eV": 1.59, "relaxation_energy_eV": 0.22, "mean_phonon_energy_meV": 25, "huang_rhys_factor": 8.7, "classical_barrier_to_nonradiative_capture_eV": 2.11, "emission_peak_if_radiative_eV": 1.37, "emission_width_at_300_K_eV": 0.26}}, "ground_state": {"method": "r²SCAN", "program": "our DFT code", "energy_above_hull_meV_per_atom": 0, "magnetic_order": "none"}, "notes_on_the_results": {"notes": ["Aligned by the mean electrostatic potential, HSE06's valence-band top lies 0.70 eV below r²SCAN's, and its conduction-band bottom 0.07 eV above r²SCAN's, whose gap is 1.51 eV with the supercell's settings. Unless it is said below, a deep level stays put while those edges move, so its depth changes by that edge's shift.", "The level (+2/0) takes more than one electron at once (negative U), and there the charge +1 lies 0.85 eV higher.", "At a charge of +2, one Al atom nearby moves 1.1 Å away from the site, and then has 3 Se at 2.33 to 2.37 Å and 1 Cu at 2.76 Å, while one other Al atom moves 1.1 Å away from the site. At a charge of 0, one Cu atom nearby moves 1.0 Å towards the site, and then has 1 Cu at 2.45 Å, 3 Se at 2.70 to 2.84 Å and 2 Al at 2.74 to 2.82 Å, while one other Cu atom moves 1.0 Å towards the site. At a charge of −1, with one unpaired electron and 70% of the atoms' spin on two Cu, two Al and two Se, one Cu atom nearby moves 1.2 Å towards the site, and then has 1 Cu at 2.40 Å, 2 Al at 2.53 to 2.80 Å and 2 Se at 2.68 to 2.79 Å, while one other Cu atom moves 1.2 Å towards the site. At a charge of −2, one Cu atom nearby moves 1.7 Å towards the site, and then has 2 Al at 2.31 to 2.47 Å and 1 Cu at 2.42 Å, while one other Cu atom moves 1.1 Å.", "At a charge of −1 the defect can capture a hole from the valence-band top, which frees 1.59 eV. The atoms then move, by 4.2 amu^½ Å in mass-weighted distance, and give 0.22 eV to phonons, so the emission peaks at 1.37 eV. Of that relaxation, 0.05 eV is the correction for the cell's size, mostly for the ions' polarisation beyond it. The motion and its forces are only those within the cell. By the forces that set off that motion, the phonons' mean energy is 25 meV, and so the Huang–Rhys factor is 8.7. That makes the band 0.18 eV wide at half its height in the cold, and 0.26 eV at 300 K. The two states' parabolas cross 2.1 eV up, which is the classical barrier to capture without light. Any error in HSE06's gap passes into these energies. Stiff modes rule the phonons' mean energy, so the Huang–Rhys factor is a lower bound. In our tests in GaN, this method's emission peaks were 0.15 to 0.9 eV too low.", "So near the conduction-band bottom, and at so high a charge, (−1/−2) may not lie in the gap at all, given the error of the correction for the cell's size.", "With the Fermi level at the valence-band top, the formation energy is 13.04 eV at a charge of −4. By these runs that charge is never stable, and in a larger cell the defect may not keep it.", "The size correction reaches 2.3 eV, so the energy at a charge of −3 is less sure. The level (+2/0) lies inside r²SCAN's own valence band, and would leave the gap if it moved with that edge to HSE06's. Only the nearest neighbours are listed, so longer bonds may be left out."]}, "run_times": {"this_property": ["Our DFT code, r²SCAN single point (8 atoms, 75 k-points): 9 s on 4 vCPUs (Intel Xeon).", "Our DFT code, HSE06 single point with band energies (8 atoms, 75 k-points, bands at 1 k-point): 74 s on 16 vCPUs (Intel Xeon).", "Our DFT code, r²SCAN single point with band energies (8 atoms, 147 k-points, bands at 4 k-points): 14 s on 4 vCPUs (Intel Xeon).", "Our DFT code, r²SCAN DFPT Γ-point phonons, permittivity and Born charges with their ground state (8 atoms, 5×5×5 k-mesh, 6×6×6 k-mesh for the field's response in a reduced basis): 4.8 min on 16 vCPUs (Intel Xeon).", "pydefect, finite-size charge corrections, 24 runs: 2 to 3 s each on 4 vCPUs, summing to 50 s.", "Its runs, timed or not, include those on the perfect crystal, and any on an element, but not those behind its hull of competing phases."]}}